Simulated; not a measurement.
{"formula": "Mo3Al", "space_group": "Pm-3n", "property": "vacancy", "of": {"defect": "Mo vacancy", "charge": 0}, "method": {"name": "r²SCAN supercell, relaxed in a fixed cell", "program": "dft", "known_error": "In 25 pure metals the vacancy's energy was 0.3 eV from the measured one on average and up to 1.1 eV off; no alloy or metallic compound was checked, and of magnetic compounds only two oxides, whose O vacancies were 0.3 and 0.9 eV too high."}, "notes": ["It is in a supercell of 64 atoms that repeats every 9.9 Å.", "In the compound the chemical potential of Mo is at most its element's, and wherever it is lower, the vacancy costs less by as much."], "values": {"formation_energy_with_its_atom_put_in_its_element_eV": 3.54, "the_same_with_no_atom_moved_eV": 3.76, "element_as": "bcc Mo (space group Im-3m)", "change_of_net_moment_muB": 0.0}, "structure": {"cell": {"a": 4.946}, "sites": [["Mo", "6c", 0.25, 0, 0.5], ["Al", "2a", 0, 0, 0]], "relaxed_in": "r²SCAN", "starting_structure": "a calculated one from the Materials Project"}, "ground_state": {"method": "r²SCAN", "program": "dft", "energy_above_hull_meV_per_atom": 0, "magnetic_order": "none"}, "notes_on_the_results": {"notes": ["Relaxing moves the nearest atoms: 2 Mo by 0.08 Å inwards on average; 4 Al by 0.06 Å inwards on average.", "A learned potential (PET-OMat) gave DFT its first guess, and found no other low minimum by pushing the atoms around this vacancy."]}, "run_times": {"this_property": ["The learned potential PET-OMat, relaxations of a supercell with a vacancy (63 atoms, 1 defect position): 25 s on 16 vCPUs (AMD EPYC).", "r²SCAN relaxation in a fixed cell, 2 runs (3×3×3 k-mesh, 4 steps): 3.0 min (63 atoms) and 3.8 min (64 atoms) on 16 vCPUs.", "r²SCAN single point, 4 runs (63 atoms): from 48 s (3×3×3 k-mesh) to 5.5 min (256 k-points) on 16 vCPUs, summing to 13 min.", "r²SCAN single point, 2 runs (8 atoms): 2 s (6×6×6 k-mesh) and 7 s (2,048 k-points) on 4 vCPUs (AMD EPYC).", "Together these used 5.4 vCPU-hours.", "Its runs, timed or not, include those on the perfect crystal, but not any shared ones behind its element's energy."]}}